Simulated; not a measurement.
{"formula": "C", "space_group": "Fd-3m", "property": "the electronic and static permittivities, Born charges and optical vibrations at Γ", "method": {"name": "a repeat of the dielectric response, starting from the crystal as relaxed in r²SCAN", "program": "VASP 6.6.1", "run_in": "r²SCAN", "the_first_calculation_was_run_in": "r²SCAN", "as_run": ["VASP calculated the response to a field from finite fields, and the vibrations at Γ from displacements in r²SCAN, for the crystal as our DFT code relaxed it."], "by_quantity": ["birefringence: r²SCAN, of the electrons alone, at long wavelengths; in size", "refractive index: r²SCAN, of the electrons alone, at long wavelengths"], "the_first_calculation_in_general": "Perturbation theory gives the electronic permittivity and, except in most magnets, the Born charges. Where it can't take the ground state's functional, another stands in. Harmonic vibrations give the ions' part. Against measurements, r²SCAN's electronic permittivity was typically 5% off (HSE06's 2%), at worst 31% high or 66% low, and the top frequency 3%. Across 120 crystals, r²SCAN's static permittivity was typically 4% off below 20, and 21% above. Our DFT code gives the electrons' response and force constants. A repeat uses VASP. Our own scripts take slopes where runs give only forces or Berry phases, impose symmetry and sum rules, find the modes, and apply Gonze and Lee's formulas.", "caveats": ["VASP's response to a field is on a fixed k-mesh, and unlike our DFT code's has no test of its own error."]}, "notes": ["VASP calculated the response to a field from finite fields, and the vibrations at Γ from displacements in r²SCAN, for the crystal as our DFT code relaxed it.", "The Born charges are zero by symmetry.", "VASP's response to a field is on a fixed k-mesh, and unlike our DFT code's has no test of its own error. We set its finite fields up to 2.5 times as strong as those from which VASP warns of tunnelling."], "values": {"electronic_permittivity": 5.76, "static_permittivity": 5.8, "refractive_index": 2.399, "birefringence": 0, "lowest_optical_vibration_at_Γ_in_cm⁻¹": 1325, "highest_vibration_at_Γ_without_the_longitudinal_shift_in_cm⁻¹": 1325, "highest_vibration_at_Γ_with_the_longitudinal_shift_in_cm⁻¹": 1325}, "structure": {"origin_choice": 2, "cell": {"a": 3.56}, "sites": [["C", "8a", 0.125, 0.125, 0.125]], "relaxed_in": "r²SCAN", "starting_structure": "a measured one from the Crystallography Open Database"}, "notes_on_the_results": {"notes": ["Electronic permittivity ε∞, with the ions held: 5.76. Well below the gap and above the vibrations, the mean gives a refractive index of 2.399.", "No vibration is polar, so the static permittivity is the same.", "Optical vibrations at Γ in cm⁻¹: 1325 (×3)."]}, "run_times": {"this_calculation": ["VASP, r²SCAN finite-field permittivity and Born charges with their ground state (2 atoms, 8×8×8 k-mesh): 9.8 min on 16 vCPUs (AMD EPYC).", "VASP, r²SCAN forces in one displaced cell for Γ phonons (2 atoms, 9×9×9 k-mesh): 15 s on 16 vCPUs (Intel Xeon).", "Together these used 2.7 vCPU-hours."]}}